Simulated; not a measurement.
{"formula": "RbCaCl3", "space_group": "I4/mcm", "property": "spin–orbit splittings at the band edges", "method": {"name": "r²SCAN with spin–orbit coupling", "program": "dft", "known_error": "In our tests on 11 semiconductors with no atom heavier than tellurium, r²SCAN's split-off energies were typically 5% under the measured ones (in Carrier and Wei, arXiv:cond-mat/0403409), while its gaps are usually too narrow, and its spin splittings have had only one test against measurement (Sakano et al., arXiv:1205.3005)."}, "notes": ["The bands, and so the gap, were made self-consistent with spin–orbit coupling, with no atom moved.", "The crystal has an inversion, which with time reversal keeps every level twofold, so no band's spins are split.", "The remaining notes are on the crystal's structure and ground state.", "The gap of a halide in r²SCAN+rVV10 is typically 25 to 35% too narrow, by our tests."], "values": {"r²SCAN_gap_without_the_coupling_eV": 6.12, "r²SCAN_gap_with_the_coupling_eV": 6.11, "valence_top_at": "Γ", "conduction_bottom_at": "Γ", "valence_spin_splitting_meV": 0, "valence_spin_splitting_coefficient_α_eV_Å": 0, "conduction_spin_splitting_meV": 0, "conduction_spin_splitting_coefficient_α_eV_Å": 0}, "structure": {"cell": {"a": 7.37, "c": 10.846}, "sites": [["Rb", "4b", 0, 0.5, 0.25], ["Ca", "4c", 0, 0, 0], ["Cl", "4a", 0, 0, 0.25], ["Cl", "8h", 0.1864, 0.6864, 0]], "relaxed_in": "r²SCAN+rVV10", "starting_structure": "a guess, made by putting other elements into another crystal's structure, and relaxing or resizing it with learned potentials"}, "ground_state": {"method": "r²SCAN+rVV10", "program": "dft", "energy_above_hull_meV_per_atom": 0, "magnetic_order": "none"}, "notes_on_the_results": {"notes": ["Without the coupling, the conduction edge at Γ has three levels within 288 meV. With it, the second pair of levels there lies 285 meV higher than the first, and the third 290 meV higher. The closest fit to one threefold level has a split-off energy of 7.4 meV. That doesn't count as a value, since unrelated levels can fit so small an energy by chance.", "Without the coupling, the valence edge isn't a threefold level that lies clear of the other bands, so it gets no split-off energy."]}, "run_times": {"this_property": ["r²SCAN single point, 2 runs (10 atoms): 4 s (3×3×3 k-mesh) and 7 s (5×5×5 k-mesh) on 4 vCPUs (AMD EPYC).", "r²SCAN single point with band energies, 2 runs (10 atoms, 3×3×3 k-mesh): 7 s (bands at 17 k-points) and 11 s (bands at 42 k-points) on 4 vCPUs (AMD EPYC).", "r²SCAN+SOC single point with band energies (10 atoms, 3×3×3 k-mesh, with a search for the band edges over many further k-points): 8 s on 16 vCPUs (AMD EPYC).", "Together these used 4.1 vCPU-minutes."]}}